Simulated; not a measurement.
{"formula": "SrCI", "space_group": "C2/m", "property": "spin–orbit splittings at the band edges", "method": {"name": "r²SCAN with spin–orbit coupling", "program": "dft", "known_error": "In our tests on 11 semiconductors with no atom heavier than tellurium, r²SCAN's split-off energies were typically 5% under the measured ones (in Carrier and Wei, arXiv:cond-mat/0403409), while its gaps are usually too narrow, and its spin splittings have had only one test against measurement (Sakano et al., arXiv:1205.3005)."}, "notes": ["The bands, and so the gap, were made self-consistent with spin–orbit coupling, with no atom moved.", "The crystal has an inversion, which with time reversal keeps every level twofold, so no band's spins are split.", "Coordinates of k are in the reciprocal axes of the conventional cell.", "The remaining notes are on the crystal's structure and ground state.", "The gap in r²SCAN+rVV10 is typically 20 to 30% too narrow, by our tests.", "With spin–orbit coupling a gap in r²SCAN+rVV10 is usually too narrow, so it needn't be nearer the real one than the gap without."], "values": {"r²SCAN_gap_without_the_coupling_eV": 3.11, "r²SCAN_gap_with_the_coupling_eV": 2.88, "valence_top_at": "Γ", "conduction_bottom_at": "zone-boundary point k = (0.5, 0.5, 0)", "valence_spin_splitting_meV": 0, "valence_spin_splitting_coefficient_α_eV_Å": 0, "conduction_spin_splitting_meV": 0, "conduction_spin_splitting_coefficient_α_eV_Å": 0}, "structure": {"cell": {"a": 7.36, "b": 5.025, "c": 10.23, "beta": 89.02}, "sites": [["Sr", "4i", 0.1725, 0, 0.1568], ["C", "4g", 0, 0.3754, 0], ["I", "4i", 0.1957, 0, 0.6636]], "relaxed_in": "r²SCAN+rVV10", "starting_structure": "a calculated one from the Alexandria database"}, "ground_state": {"method": "r²SCAN+rVV10", "program": "dft", "energy_above_hull_meV_per_atom": 59, "magnetic_order": "none"}, "notes_on_the_results": {"notes": ["Without the coupling, neither edge is a threefold level that lies clear of the other bands, so no split-off energy is given."]}, "run_times": {"this_property": ["r²SCAN single point, 2 runs (6 atoms): 7 s (50 k-points) and 21 s (192 k-points) on 4 vCPUs (Intel Xeon).", "r²SCAN single point with band energies, 2 runs (6 atoms, 50 k-points): 11 s (bands at 20 k-points) and 20 s (bands at 78 k-points) on 4 vCPUs (Intel Xeon).", "r²SCAN+SOC single point with band energies (6 atoms, 50 k-points, with a search for the band edges over many further k-points): 21 s on 16 vCPUs (Intel Xeon).", "Together these used 9.5 vCPU-minutes."]}}